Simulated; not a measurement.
{"formula": "VNiRh2", "space_group": "R-3m", "property": "magnetic moments under pressure", "method": {"name": "r²SCAN, from cells of slightly less and more volume with the shape and atoms relaxed, at 0 K", "program": "dft", "known_error": "In our tests of r²SCAN on three strongly magnetic metals, the net moment's fall with pressure was within 12% of the measured one in two of them, but three times too small in YFe₂, and in 29 crystals whose d ln m/d ln V was 1 or more, another meta-GGA found no magnetic order in half, and typically differed by a factor of two in the rest."}, "caution": "The crystal's structure or ground state is in some doubt; see the notes after the results.", "structure": {"cell": {"a": 5.304, "c": 18.864}, "sites": [["V", "3a", 0, 0, 0], ["V", "6c", 0, 0, 0.2176], ["Ni", "9e", 0.5, 0, 0], ["Rh", "18h", 0.1657, 0.8343, 0.5586]], "relaxed_in": "r²SCAN", "starting_structure": "a guess, made by putting other elements into another crystal's structure, and relaxing or resizing it with learned potentials"}, "values": {"log_moment_slope_with_log_volume": 11.1, "hydrostatic_bulk_modulus_GPa": 237}, "ground_state": {"method": "r²SCAN", "program": "dft", "energy_above_hull_meV_per_atom": 20, "magnetic_order": "ferrimagnetic", "kind_of_order_is_decided_in_this_method": false}, "notes_on_the_results": {"notes": ["With 2% less and more volume (steps of 0.02 in ln V), and the shape and atoms relaxed, in the same magnetic order, the pressure changes by +5.02 and −4.47 GPa, which is a bulk modulus of 237 GPa. Each 1% of volume changes a by 0.33% and c by 0.35%.", "The integral of the spin density's size, which is 0.28 μB per atom, changes by −21.60% when squeezed and by +22.81% when stretched, so d ln m/d ln V is 11.10. The net moment changes by −0.096 and +0.094 μB per formula unit.", "The remaining notes are on the crystal's structure and ground state.", "The magnetic order is undecided, since the lowest states are too close to rank with confidence. DFT often gives a metal weak moments that the real one lacks, so this one's may not be real."]}, "run_times": {"this_property": ["r²SCAN relaxation in a fixed cell, 5 runs (12 atoms, 675 k-points, spin-polarised): from 21 s (1 step) to 52 s (4 steps) on 16 vCPUs, summing to 2.6 min."]}}